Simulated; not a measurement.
{"formula": "Co5Pt", "space_group": "Amm2", "property": "electric field gradients and quadrupole couplings", "method": {"name": "r²SCAN", "program": "dft", "known_error": "These runs use the DFT code's usual PAW data, as the ground state did."}, "notes": ["The gradients are for atoms at rest. Vzz is the tensor's principal value of largest size. A coupling is the size of eQVzz/h, for the isotope's tabulated quadrupole moment Q (Stone, IAEA, INDC(NDS)-0833, 2021). A site's number counts its element's sites in the structure's order.", "Spin–orbit coupling is left out, which can move the gradients at and beside Pt. In our tests it moved some heavy elements' by next to nothing, and Bi's in Bi₂Se₃ by over half.", "We haven't compared a gradient at Pt with measurement, so the known error doesn't cover it.", "The gradients are those of the magnetic state, whose order, uneven filling of the orbitals or slight distortion can give a site a gradient or an asymmetry that the structure's symmetry forbids. Where it makes a site's atoms differ, the largest is given. An NQR line leaves out the hyperfine field of that order, which would split it.", "The remaining notes are on the crystal's structure and ground state.", "r²SCAN puts the magnetic metals Cr, Fe and Co too low in energy beside many of their compounds, so one that has been made can seem unstable, most of all where that element is among its competing phases.", "r²SCAN can give a metal moments that are too large, or that the real one lacks, and can choose the wrong order."], "caution": "The crystal's structure or ground state is in some doubt; see the notes after the results.", "structure": {"cell": {"a": 4.083, "b": 2.604, "c": 13.111}, "sites": [["Co", "2a", 0, 0, 0], ["Co", "2a", 0, 0, 0.3186], ["Co", "2a", 0, 0, 0.6589], ["Co", "2b", 0.5, 0, 0.2066], ["Co", "2b", 0.5, 0, 0.5507], ["Pt", "2b", 0.5, 0, 0.8791]], "relaxed_in": "r²SCAN", "starting_structure": "a calculated one from the Alexandria database"}, "values": {"sites": {"Co1": {"Vzz_1e21_V_per_m2": -0.94, "asymmetry": 0.77, "isotope": "59Co", "quadrupole_coupling_size_MHz": 9.58, "highest_NQR_line_MHz": 1.92}, "Co2": {"Vzz_1e21_V_per_m2": -1.8, "asymmetry": 0.02, "isotope": "59Co", "quadrupole_coupling_size_MHz": 18.3, "highest_NQR_line_MHz": 3.92}, "Co3": {"Vzz_1e21_V_per_m2": -0.32, "asymmetry": 0.06, "isotope": "59Co", "quadrupole_coupling_size_MHz": 3.25, "highest_NQR_line_MHz": 0.696}, "Co4": {"Vzz_1e21_V_per_m2": -1.24, "asymmetry": 0.56, "isotope": "59Co", "quadrupole_coupling_size_MHz": 12.6, "highest_NQR_line_MHz": 2.6}, "Co5": {"Vzz_1e21_V_per_m2": 0.55, "asymmetry": 0.51, "isotope": "59Co", "quadrupole_coupling_size_MHz": 5.59, "highest_NQR_line_MHz": 1.17}, "Pt": {"Vzz_1e21_V_per_m2": -8.16, "asymmetry": 0.61, "Vzz_axis": "along b (towards a neighbouring Pt)"}}}, "ground_state": {"method": "r²SCAN", "program": "dft", "energy_above_hull_meV_per_atom": 66, "magnetic_order": "ferromagnetic"}, "notes_on_the_results": {"notes": ["By Löwdin's projections in the DFT code, Pt's d orbitals hold 9.02 electrons, and dxy + dx²−y² − (dxz + dyz)/2 − dz² is +0.05, with z along the axis of Vzz. These counts move charge from anions to cations, so they compare only between sites with like neighbours, and to about 0.03 electron. A positive imbalance makes Vzz more positive, but uneven p orbitals, which aren't counted, often outweigh it.", "The gradient at Pt is what is left of large parts that cancel.", "At Co1, Co2, Co3, Co4 and Co5, a coarser mesh of k-points may change the gradient by up to a quarter, or by 0.04 × 10²¹ V/m² where it is small.", "The remaining notes are on the crystal's structure and ground state.", "Another structure of this formula, one from Alexandria in space group P-62m, lies 20 meV per atom below the crystal."]}, "run_times": {"this_property": ["r²SCAN single point with electric field gradients (6 atoms, 6,000 k-points, spin-polarised): 96 s on 16 vCPUs (Intel Xeon).", "r²SCAN single point with electric field gradients on a coarser k-mesh as a check (6 atoms, 2,880 k-points, spin-polarised): 82 s on 16 vCPUs (Intel Xeon).", "r²SCAN single point (6 atoms, 1,260 k-points, spin-polarised): 3.4 min on 4 vCPUs (AMD EPYC).", "Together these used 61 vCPU-minutes."]}}